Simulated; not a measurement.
{"formula": "TbAu2In", "space_group": "Fm-3m", "property": "vacancy", "of": {"defect": "Au vacancy", "charge": 0}, "method": {"name": "r²SCAN supercell, relaxed in a fixed cell", "program": "our DFT code", "known_error": "In 25 pure metals the vacancy's energy was 0.3 eV from the measured one on average and up to 1.1 eV off; no alloy or metallic compound was checked, and of magnetic compounds only two oxides, whose O vacancies were 0.3 and 0.9 eV too high."}, "notes": ["It is in a supercell of 48 atoms that repeats every 9.8 Å.", "Its cell was run without spin, so no moment was looked for.", "The 4f electrons of Tb are held in the core, so their moments are left out, and their number can't change beside a vacancy.", "In the compound the chemical potential of Au is at most its element's, and wherever it is lower, the vacancy costs less by as much.", "The values leave out spin–orbit coupling.", "The remaining notes are on the crystal's structure and ground state.", "Tb is calculated as trivalent, with its 4f electrons held in the core, so their moment and levels are left out. Its PAW file is pslibrary's, regenerated with an added f projector that was set by agreement with VASP.", "The ground state's values with spin–orbit coupling are our DFT code's without it, plus the changes that VASP finds in r²SCAN, since our DFT code can't add it with our PAW files that hold 4f electrons in the core."], "values": {"formation_energy_with_its_atom_put_in_its_element_eV": 0.87, "the_same_with_no_atom_moved_eV": 0.99, "element_as": "fcc Au (space group Fm-3m)", "change_of_net_moment_without_4f_moments_muB": null}, "structure": {"cell": {"a": 6.953}, "sites": [["Tb", "4a", 0, 0, 0], ["Au", "8c", 0.25, 0.25, 0.25], ["In", "4b", 0.5, 0.5, 0.5]], "relaxed_in": "r²SCAN", "starting_structure": "a measured one from the Crystallography Open Database"}, "ground_state": {"method": "r²SCAN", "program": "our DFT code", "energy_above_hull_meV_per_atom": 0, "magnetic_order_without_4f_moments": "none"}, "notes_on_the_results": {"notes": ["Relaxing moves the nearest atoms: 4 Tb by 0.05 Å inwards; 4 In by 0.01 Å inwards; 6 Au by 0.08 Å inwards.", "A learned potential (PET-OMat) gave DFT its first guess, and found no other low minimum by pushing the atoms around this vacancy."]}, "run_times": {"this_property": ["The learned potential PET-OMat, relaxations of a supercell with a vacancy (47 atoms, 1 defect position): 32 s on 16 vCPUs (Intel Xeon).", "Our DFT code, r²SCAN relaxation in a fixed cell, 2 runs (18 k-points, 4 steps): 46 s (47 atoms) and 51 s (48 atoms) on 16 vCPUs (Intel Xeon).", "Our DFT code, r²SCAN single point, 3 runs: from 5 s (4 atoms, 6×6×6 k-mesh) to 60 s (47 atoms, 18 k-points) on 4 vCPUs (Intel Xeon), summing to 71 s.", "Our DFT code, r²SCAN single point (47 atoms, 144 k-points): 5.1 min on 16 vCPUs (Intel Xeon).", "Together these used 2.0 vCPU-hours.", "Its runs, timed or not, include those on the perfect crystal, but not any shared ones behind its element's energy."]}}